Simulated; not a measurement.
{"formula": "NdCuW2O8", "space_group": "P-1", "property": "orbital make-up of the electronic states", "method": {"name": "r²SCAN, with Löwdin's projections of the states", "program": "our DFT code", "known_error": "In our tests on 61 crystals, our DFT code and VASP agreed within 0.05 eV on a centre and 1 point on a share nine times in ten, but another choice of orbitals often changes a share by 10 to 60% of itself, and typically moves a centre by 0.1 eV, or by 0.3 for an early metal's d and 0.7 for a metal's p."}, "notes": ["Our DFT code projects the states on free atoms' orbitals, made orthogonal by Löwdin's method, and our own script averages over energy, so counts and shares are approximate.", "A shell's centre is the mean energy of the middle 80% of its filled states, over all its element's atoms, and its marks are the means around their 10% and 90% points. Its count includes its share of the bonds, so a formally empty shell has one too.", "What a shell has below the lowest energy that is counted, as in the 2s bands of N, O and F, is left out, so its count can be short.", "Energies are from the valence-band top, and states are counted down to −12 eV. A shell may have gaps between its marks, so its centre is a mean and needn't be a level. Weight in a distant band can pull a mark far out, and the centre too.", "The shares of the highest filled and the lowest empty state are means over any states that are degenerate with them. Those within 0.3 eV can differ, since a flatter band nearby can outweigh that state.", "The rest of the states lies in shells that aren't named, such as most elements' outer s, or in no orbital, as between the atoms. Most metals' empty p shells aren't projected on, so their neighbours' counts and shares take in part of that weight.", "The d shell of Nd is wide enough to take in part of the neighbours' states, so its weight in the filled states can be too high.", "These states are calculated without spin–orbit coupling, which would split W 5d.", "The remaining notes are on the crystal's structure and ground state.", "Nd is calculated as trivalent, with its 4f electrons held in the core, so their moment and levels are left out. Its PAW file is pslibrary's, regenerated with an added f projector that was set by agreement with VASP.", "r²SCAN binds monovalent Cu in oxides too weakly against divalent Cu and the metal, by about 0.1 eV for each Cu atom in our test against measurement. So it makes Cu₂O unstable against CuO and Cu, though the real one is stable.", "r²SCAN puts Cu's and Ag's filled d levels too high, so such a compound's gap is typically 0.8 to 1.5 eV too narrow, and can close.", "The ground state's values with spin–orbit coupling are our DFT code's without it, plus the changes that VASP finds in r²SCAN, since our DFT code can't add it with our PAW files that hold 4f electrons in the core."], "values": {"filled_shells": {"Nd 5d": {"electrons_per_atom": 1.0, "centre_eV": -5.25, "lower_mark_eV": -7.2, "upper_mark_eV": -3.3}, "Cu 3d": {"electrons_per_atom": 9.6, "centre_eV": -0.77, "lower_mark_eV": -2.6, "upper_mark_eV": -0.3}, "W 5d": {"electrons_per_atom": 3.1, "centre_eV": -6.27, "lower_mark_eV": -7.6, "upper_mark_eV": -4.1}, "O 2p": {"electrons_per_atom": 4.8, "centre_eV": -4.68, "lower_mark_eV": -7.1, "upper_mark_eV": -3.0}}, "shares_within_0.3_eV_of_the_valence_band_top_percent": {"Cu 3d": 69, "O 2p": 13, "W 5d": 4, "the rest": 13}, "shares_within_0.3_eV_of_the_conduction_band_bottom_percent": {"W 5d": 63, "O 2p": 19, "Nd 5d": 11, "Cu 3d": 1, "the rest": 5}, "shares_of_the_highest_filled_state_percent": {"Cu 3d": 65, "O 2p": 18, "W 5d": 2, "the rest": 14}, "shares_of_the_lowest_empty_state_percent": {"W 5d": 66, "O 2p": 16, "Nd 5d": 14, "the rest": 4}}, "structure": {"cell": {"a": 4.984, "b": 6.048, "c": 6.256, "alpha": 109.22, "beta": 92.51, "gamma": 111.18}, "sites": [["Nd", "1a", 0, 0, 0], ["Cu", "1f", 0.5, 0, 0.5], ["W", "2i", 0.2435, 0.4772, 0.6652], ["O", "2i", 0.0266, 0.6879, 0.66], ["O", "2i", 0.0126, 0.2579, 0.7756], ["O", "2i", 0.4641, 0.2976, 0.5224], ["O", "2i", 0.5068, 0.2759, 0.0836]], "relaxed_in": "r²SCAN", "starting_structure": "a calculated one from the Materials Project"}, "ground_state": {"method": "r²SCAN", "program": "our DFT code", "energy_above_hull_meV_per_atom": 35, "magnetic_order_without_4f_moments": "none"}, "run_times": {"this_property": ["Our DFT code, r²SCAN single point with density of states (12 atoms, 150 k-points, 1,320-point k-mesh for the density of states): 42 s on 16 vCPUs (AMD EPYC)."]}}